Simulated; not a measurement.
{"formula": "ScS", "space_group": "P6_3/mmc", "property": "plasma frequency and Fermi velocity", "method": {"name": "r²SCAN", "program": "The DFT code and BoltzTraP2 26.3.1", "known_error": "In our tests on 28 metals, its plasma frequencies missed the measured ones by 13% in the median and were mostly too high, most of all in the magnets Fe and FeSn, at 1.7 and 2.6 times the measured."}, "notes": ["BoltzTraP2 interpolated the bands from 148 irreducible k-points. The sums over the Fermi surface are at 300 K, without spin–orbit coupling. The plasma frequency is Drude's, unscreened. All electrons are taken to have one mean free path λ, which isn't calculated. Correlations that make electrons heavier are left out."], "values": {"plasma_frequency_eV": 2.72, "rms_fermi_velocity_1e5_m_per_s": 3.51, "resistivity_times_mean_free_path_1e-16_ohm_m2": 27.8, "lowest_plasma_frequency_eV": 1.83, "highest_plasma_frequency_eV": 3.06, "resistivity_times_mean_free_path_along_best_axis_1e-16_ohm_m2": 23.2, "resistivity_times_mean_free_path_along_worst_axis_1e-16_ohm_m2": 46.4}, "structure": {"cell": {"a": 3.641, "c": 12.365}, "sites": [["Sc", "4f", "1/3", "2/3", 0.6165], ["S", "2a", 0, 0, 0], ["S", "2c", "1/3", "2/3", 0.25]], "relaxed_in": "r²SCAN", "starting_structure": "a calculated one from the Open Quantum Materials Database"}, "ground_state": {"method": "r²SCAN", "program": "dft", "energy_above_hull_meV_per_atom": 0, "magnetic_order": "none"}, "notes_on_the_results": {"notes": ["The plasma frequency is 3.06 eV in the ab plane and 1.83 along c, with a root mean square of 2.72.", "The resistivity times λ is 23.2 × 10⁻¹⁶ Ω m² in the ab plane and 46.4 along c, with a harmonic mean of 27.8."]}, "run_times": {"this_property": ["r²SCAN single point with band energies, 2 runs (8 atoms, 484 k-points): 9 s (bands at 63 k-points) and 13 s (bands at 148 k-points) on 4 vCPUs (AMD EPYC).", "r²SCAN single point with band energies (8 atoms, 484 k-points, bands at 320 k-points): 9 s on 16 vCPUs (AMD EPYC).", "BoltzTraP2, band interpolation and Boltzmann transport, 2 runs (8 atoms, 6 bands): 5 s (63 irreducible k-points) and 6 s (148 irreducible k-points) on 4 vCPUs (Intel Xeon).", "Together these used 4.6 vCPU-minutes."]}}